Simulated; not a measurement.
{"formula": "CuAgAu4", "space_group": "C2/m", "property": "orbital make-up of the electronic states", "method": {"name": "r²SCAN, with Löwdin's projections of the states", "program": "our DFT code", "known_error": "In our tests on 61 crystals, our DFT code and VASP agreed within 0.05 eV on a centre and 1 point on a share nine times in ten, but another choice of orbitals often changes a share by 10 to 60% of itself, and typically moves a centre by 0.1 eV, or by 0.3 for an early metal's d and 0.7 for a metal's p."}, "notes": ["Our DFT code projects the states on free atoms' orbitals, made orthogonal by Löwdin's method, and our own script averages over energy, so counts and shares are approximate.", "A shell's centre is the mean energy of the middle 80% of its filled states, over all its element's atoms, and its marks are the means around their 10% and 90% points. Its count includes its share of the bonds, so a formally empty shell has one too.", "Energies are from the Fermi level, and states are counted down to −12 eV. A shell may have gaps between its marks, so its centre is a mean and needn't be a level. Weight in a distant band can pull a mark far out, and the centre too.", "Densities of states are of both spins, and are converged to about 5%, except beside narrow peaks and in dips. Those at the Fermi level are averaged over about 0.1 eV, so beside a steep edge they take in its tail.", "These states are calculated without spin–orbit coupling, which would split Au 5d."], "caution": "Some of these results are doubtful; see the notes after them.", "structure": {"cell": {"a": 9.115, "b": 4.011, "c": 5.745, "beta": 108.73}, "sites": [["Cu", "2a", 0, 0, 0], ["Ag", "2c", 0, 0, 0.5], ["Au", "4i", 0.3331, 0, 0.1639], ["Au", "4i", 0.3402, 0, 0.6771]], "relaxed_in": "r²SCAN", "starting_structure": "a calculated one from the Alexandria database"}, "values": {"filled_shells": {"Cu 3d": {"electrons_per_atom": 9.8, "centre_eV": -2.3, "lower_mark_eV": -3.9, "upper_mark_eV": -1.7}, "Ag 4d": {"electrons_per_atom": 9.9, "centre_eV": -4.71, "lower_mark_eV": -6.4, "upper_mark_eV": -2.8}, "Au 5d": {"electrons_per_atom": 9.8, "centre_eV": -4.44, "lower_mark_eV": -6.4, "upper_mark_eV": -2.4}}, "states_at_the_fermi_level_per_eV_per_atom": 0.26, "mean_states_per_eV_per_atom_in_ranges_from_the_fermi_level": {"−1.5 to 0 eV": 0.28, "−0.3 to 0 eV": 0.26, "0 to 0.3 eV": 0.26, "0 to 1.5 eV": 0.26}, "shares_at_the_fermi_level_percent": {"Au 5d": 19, "Cu 3d": 6, "Ag 4d": 3, "the rest": 71}, "states_at_the_fermi_level_per_eV_per_atom_of_its_element": {"Cu 3d": 0.098, "Ag 4d": 0.053, "Au 5d": 0.073}}, "ground_state": {"method": "r²SCAN", "program": "our DFT code", "energy_above_hull_meV_per_atom": 29, "magnetic_order": "none"}, "notes_on_the_results": {"notes": ["Within 1.5 eV of the Fermi level the density of states, per eV and atom and averaged over about 0.1 eV, is highest (0.34) at the lower end of that range. Within 1.5 eV of the Fermi level it is lowest (0.25) at +0.75 eV.", "The rest of the states lies in shells that aren't named, such as most elements' outer s, or in no orbital, as between the atoms. At the Fermi level it is so large that the named shells are a poor description. Most metals' empty p shells aren't projected on, so their neighbours' counts and shares take in part of that weight."]}, "run_times": {"this_property": ["Our DFT code, r²SCAN single point with density of states (6 atoms, 700 k-points, 3,888-point k-mesh for the density of states): 37 s on 16 vCPUs (AMD EPYC)."]}}